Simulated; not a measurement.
{"series": "Cl on P's site in different crystals, at a charge of 0, as a scatterer of heat", "what_changes": "the host, in order of its own conductivity", "about": "These values are gathered from the members' own records, and the series may have further members that aren't given here. A pair of members is compared in the methods that have both. The methods disagree on it if two put it in opposite orders, each by more than any stated margin, and it's otherwise too close to tell if one is within that margin. Signs are counted likewise. A percentage is null where the mean size is within the margin. Agreement between methods doesn't show that they're right.", "quantities": [{"quantity": "the thermal resistivity that 1e20 defects per cm³ add at 300 K, in m K/kW", "methods_and_checks": ["Each value is from VASP's force constants in that method, our T-matrix for one defect, and phono3py's Boltzmann equation, with our own sum over the three lowest branches. HSE06 and PBEsol take part of their force constants from r²SCAN, so the three aren't independent. Scattering by free carriers is left out, and for dopants that give them the measured added resistivity is typically four times r²SCAN's. For other impurities r²SCAN's is typically off by a factor of 1.6, either way. Both missed our pass mark of 1.5. Defects nearly always lower the conductivity, so the tally of signs says little here."], "members": [{"member": "InP", "note": "It's rough in every method, for a reason that its own record gives. In r²SCAN the guest has moved 1.1 Å off the site of the P that it replaces, so it isn't a plain substitution, and is more like an interstitial beside a vacancy.", "r²SCAN": 58.7, "HSE06": 59.7, "PBEsol": 62.9}, {"member": "GaP", "note": "It's rough in every method, for a reason that its own record gives. In r²SCAN the guest has moved 0.9 Å off the site of the P that it replaces, so it isn't a plain substitution.", "r²SCAN": 32.8, "HSE06": 33.2, "PBEsol": 31.2}], "agreement": {"all methods": {"on_each_member's_sign": {"agree": 2, "disagree": 0}, "on_each_pair's_order": {"agree": 1, "disagree": 0}}, "HSE06 against r²SCAN": {"on_each_member's_sign": {"agree": 2, "disagree": 0}, "on_each_pair's_order": {"agree": 1, "disagree": 0}, "mean_difference": 0.7, "mean_absolute_difference_as_percent_of_the_mean_size": 1.5, "mean_absolute_difference_in_changes_between_members_as_percent_of_their_mean_size": 2.3}, "PBEsol against r²SCAN": {"on_each_member's_sign": {"agree": 2, "disagree": 0}, "on_each_pair's_order": {"agree": 1, "disagree": 0}, "mean_difference": 1.3, "mean_absolute_difference_as_percent_of_the_mean_size": 6.3, "mean_absolute_difference_in_changes_between_members_as_percent_of_their_mean_size": 22.4}}}, {"quantity": "the fall in the conductivity, as a mean over directions, at 300 K with 1e20 defects per cm³, in per cent", "methods_and_checks": ["Each value is from VASP's force constants in that method, our T-matrix for one defect, and phono3py's Boltzmann equation, with our own sum over the three lowest branches. HSE06 and PBEsol take part of their force constants from r²SCAN, so the three aren't independent. Scattering by free carriers is left out, and for dopants that give them the measured added resistivity is typically four times r²SCAN's. For other impurities r²SCAN's is typically off by a factor of 1.6, either way. Both missed our pass mark of 1.5. Defects nearly always lower the conductivity, so the tally of signs says little here."], "members": [{"member": "InP", "note": "It's rough in every method, for a reason that its own record gives. In r²SCAN the guest has moved 1.1 Å off the site of the P that it replaces, so it isn't a plain substitution, and is more like an interstitial beside a vacancy.", "r²SCAN": 78.8, "HSE06": 80.7, "PBEsol": 76.7}, {"member": "GaP", "note": "It's rough in every method, for a reason that its own record gives. In r²SCAN the guest has moved 0.9 Å off the site of the P that it replaces, so it isn't a plain substitution.", "r²SCAN": 77.1, "HSE06": 79.0, "PBEsol": 75.4}], "agreement": {"margin": 1.0, "all methods": {"on_each_member's_sign": {"agree": 2, "disagree": 0}, "on_each_pair's_order": {"agree": 1, "disagree": 0}}, "HSE06 against r²SCAN": {"on_each_member's_sign": {"agree": 2, "disagree": 0}, "on_each_pair's_order": {"agree": 1, "disagree": 0}, "mean_difference": 1.9, "mean_absolute_difference_as_percent_of_the_mean_size": 2.4, "mean_absolute_difference_in_changes_between_members_as_percent_of_their_mean_size": 0.0}, "PBEsol against r²SCAN": {"on_each_member's_sign": {"agree": 2, "disagree": 0}, "on_each_pair's_order": {"agree": 1, "disagree": 0}, "mean_difference": -1.9, "mean_absolute_difference_as_percent_of_the_mean_size": 2.4, "mean_absolute_difference_in_changes_between_members_as_percent_of_their_mean_size": 23.5}}}, {"quantity": "the guest's mean stiffness against being moved alone, as a change in per cent from that of the atom that it replaces", "methods_and_checks": ["Each value is from VASP's force constants in that method, our T-matrix for one defect, and phono3py's Boltzmann equation, with our own sum over the three lowest branches. HSE06 and PBEsol take part of their force constants from r²SCAN, so the three aren't independent. Scattering by free carriers is left out, and for dopants that give them the measured added resistivity is typically four times r²SCAN's. For other impurities r²SCAN's is typically off by a factor of 1.6, either way. Both missed our pass mark of 1.5."], "members": [{"member": "InP", "note": "It's rough in every method, for a reason that its own record gives. In r²SCAN the guest has moved 1.1 Å off the site of the P that it replaces, so it isn't a plain substitution, and is more like an interstitial beside a vacancy.", "r²SCAN": -67.0, "HSE06": -68.0, "PBEsol": -68.0}, {"member": "GaP", "note": "It's rough in every method, for a reason that its own record gives. In r²SCAN the guest has moved 0.9 Å off the site of the P that it replaces, so it isn't a plain substitution.", "r²SCAN": -65.0, "HSE06": -67.0, "PBEsol": -67.0}], "agreement": {"margin": 2.0, "all methods": {"on_each_member's_sign": {"agree": 2, "disagree": 0}, "on_each_pair's_order": {"agree": 0, "disagree": 0, "too_close_to_tell": 1}}, "HSE06 against r²SCAN": {"on_each_member's_sign": {"agree": 2, "disagree": 0}, "on_each_pair's_order": {"agree": 0, "disagree": 0, "too_close_to_tell": 1}, "mean_difference": -1.5, "mean_absolute_difference_as_percent_of_the_mean_size": 2.3, "mean_absolute_difference_in_changes_between_members_as_percent_of_their_mean_size": null}, "PBEsol against r²SCAN": {"on_each_member's_sign": {"agree": 2, "disagree": 0}, "on_each_pair's_order": {"agree": 0, "disagree": 0, "too_close_to_tell": 1}, "mean_difference": -1.5, "mean_absolute_difference_as_percent_of_the_mean_size": 2.3, "mean_absolute_difference_in_changes_between_members_as_percent_of_their_mean_size": null}}}]}